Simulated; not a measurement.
{"series": "Fluorite oxides with 2 Sc on cation sites and 1 anion vacancy, in a cell of 32 formula units, as a (001) film at 0% strain", "what_changes": "the host", "about": "These values are gathered from the members' own records, and the series may have further members that aren't given here. A pair of members is compared in the methods that have both. The methods disagree on it if two put it in opposite orders, each by more than any stated margin, and it's otherwise too close to tell if one is within that margin. Signs are counted likewise. A percentage is null where the mean size is within the margin. Agreement between methods doesn't show that they're right.", "quantities": [{"quantity": "the monoclinic (P2₁/c) phase's energy over that of the polar phase in the film's named orientation, in meV per formula unit", "methods_and_checks": ["DFT, from structures that the learned potential PET-MAD proposed. Each semilocal functional has its own relaxations, and any other method is a single point on those of r²SCAN+rVV10. A film is a bulk cell, strained from its own composition's stress-free polar phase. This phase takes its lowest orientation on that plane in r²SCAN+rVV10, while the polar one that it's set against isn't turned. The other methods mostly keep that orientation, which needn't be their lowest. The nearest checks against measurements follow, for r²SCAN+rVV10. The tetragonal phase's energy over the monoclinic's at 0 K, against the heats of that change in hot HfO2 and ZrO2: 28% too high on 2 values (mark 30%); the change is 98% off. This missed our marks. Whether the dopants with which one lab found a high remanent polarisation (Y, La, Sr, Ba, Nd, Sm and Er) favour polar over monoclinic HfO2, at 6.25%, more than those with a low one (Al, Ga, In, Mg, Co and Ni): 42 of 42 pairs go the right way. This met our marks. The order within either group wasn't tested. Which way HfO2's phases move with more Y, Sr, Ba, Mg or Ce, against experiment: 5 of 6 go the right way. This met our marks. The wrong one is Mg's."], "members": [{"member": "Hf0.5Zr0.5O2", "r²SCAN+rVV10": -32.9, "r²SCAN": -46.5, "PBEsol": -48.5, "LDA": -37.7, "HSE06": -54.6}, {"member": "HfO2", "r²SCAN+rVV10": -38.9, "r²SCAN": -52.8, "PBEsol": -53.3, "LDA": -43.6, "HSE06": -57.9}, {"member": "ZrO2", "r²SCAN+rVV10": -29.8, "r²SCAN": -42.9, "PBEsol": -46.0, "LDA": -34.3, "HSE06": -53.2}], "agreement": {"margin": 2.0, "all methods": {"on_each_member's_sign": {"agree": 3, "disagree": 0}, "on_each_pair's_order": {"agree": 2, "disagree": 0, "too_close_to_tell": 1}}, "r²SCAN against r²SCAN+rVV10": {"on_each_member's_sign": {"agree": 3, "disagree": 0}, "on_each_pair's_order": {"agree": 3, "disagree": 0}, "mean_difference": -13.5, "mean_absolute_difference_as_percent_of_the_mean_size": 40.0, "mean_absolute_difference_in_changes_between_members_as_percent_of_their_mean_size": 8.8}, "PBEsol against r²SCAN+rVV10": {"on_each_member's_sign": {"agree": 3, "disagree": 0}, "on_each_pair's_order": {"agree": 3, "disagree": 0}, "mean_difference": -15.4, "mean_absolute_difference_as_percent_of_the_mean_size": 45.5, "mean_absolute_difference_in_changes_between_members_as_percent_of_their_mean_size": 19.8}, "LDA against r²SCAN+rVV10": {"on_each_member's_sign": {"agree": 3, "disagree": 0}, "on_each_pair's_order": {"agree": 3, "disagree": 0}, "mean_difference": -4.67, "mean_absolute_difference_as_percent_of_the_mean_size": 13.8, "mean_absolute_difference_in_changes_between_members_as_percent_of_their_mean_size": 3.3}, "HSE06 against r²SCAN+rVV10": {"on_each_member's_sign": {"agree": 3, "disagree": 0}, "on_each_pair's_order": {"agree": 2, "disagree": 0, "too_close_to_tell": 1}, "mean_difference": -21.4, "mean_absolute_difference_as_percent_of_the_mean_size": 63.1, "mean_absolute_difference_in_changes_between_members_as_percent_of_their_mean_size": 48.4}}}, {"quantity": "the tetragonal (P4₂/nmc) phase's energy over that of the polar phase in the film's named orientation, in meV per formula unit", "methods_and_checks": ["DFT, from structures that the learned potential PET-MAD proposed. Each semilocal functional has its own relaxations, and any other method is a single point on those of r²SCAN+rVV10. A film is a bulk cell, strained from its own composition's stress-free polar phase. This phase takes its lowest orientation on that plane in r²SCAN+rVV10, while the polar one that it's set against isn't turned. The other methods mostly keep that orientation, which needn't be their lowest. The nearest checks against measurements follow, for r²SCAN+rVV10. The tetragonal phase's energy over the monoclinic's at 0 K, against the heats of that change in hot HfO2 and ZrO2: 28% too high on 2 values (mark 30%); the change is 98% off. This missed our marks. Whether the dopants with which one lab found a high remanent polarisation (Y, La, Sr, Ba, Nd, Sm and Er) favour polar over monoclinic HfO2, at 6.25%, more than those with a low one (Al, Ga, In, Mg, Co and Ni): 42 of 42 pairs go the right way. This met our marks. The order within either group wasn't tested. Which way HfO2's phases move with more Y, Sr, Ba, Mg or Ce, against experiment: 5 of 6 go the right way. This met our marks. The wrong one is Mg's."], "members": [{"member": "Hf0.5Zr0.5O2", "r²SCAN+rVV10": 40.4, "r²SCAN": 43.3, "PBEsol": 39.7, "LDA": 30.3, "HSE06": 42.6}, {"member": "HfO2", "note": "Its own record lists a doubt. The cell that is listed as tetragonal is so only on average. It has distorted with the cell's own period, and only 53% of the Hf and Zr that could have eight bonds keep them. An undistorted tetragonal phase would lie higher.", "r²SCAN+rVV10": 56.8, "r²SCAN": 55.8, "PBEsol": 50.5, "LDA": 48.7, "HSE06": 50.2}, {"member": "ZrO2", "r²SCAN+rVV10": 17.9, "r²SCAN": 22.1, "PBEsol": 19.3, "LDA": 6.2, "HSE06": 24.7}], "agreement": {"margin": 2.0, "all methods": {"on_each_member's_sign": {"agree": 3, "disagree": 0}, "on_each_pair's_order": {"agree": 3, "disagree": 0}}, "r²SCAN against r²SCAN+rVV10": {"on_each_member's_sign": {"agree": 3, "disagree": 0}, "on_each_pair's_order": {"agree": 3, "disagree": 0}, "mean_difference": 2.03, "mean_absolute_difference_as_percent_of_the_mean_size": 7.0, "mean_absolute_difference_in_changes_between_members_as_percent_of_their_mean_size": 13.4}, "PBEsol against r²SCAN+rVV10": {"on_each_member's_sign": {"agree": 3, "disagree": 0}, "on_each_pair's_order": {"agree": 3, "disagree": 0}, "mean_difference": -1.87, "mean_absolute_difference_as_percent_of_the_mean_size": 7.3, "mean_absolute_difference_in_changes_between_members_as_percent_of_their_mean_size": 19.8}, "LDA against r²SCAN+rVV10": {"on_each_member's_sign": {"agree": 3, "disagree": 0}, "on_each_pair's_order": {"agree": 3, "disagree": 0}, "mean_difference": -9.97, "mean_absolute_difference_as_percent_of_the_mean_size": 26.0, "mean_absolute_difference_in_changes_between_members_as_percent_of_their_mean_size": 9.3}, "HSE06 against r²SCAN+rVV10": {"on_each_member's_sign": {"agree": 3, "disagree": 0}, "on_each_pair's_order": {"agree": 3, "disagree": 0}, "mean_difference": 0.8, "mean_absolute_difference_as_percent_of_the_mean_size": 13.6, "mean_absolute_difference_in_changes_between_members_as_percent_of_their_mean_size": 34.4}}}, {"quantity": "the best-oriented polar phase's energy over that of the polar phase in the film's named orientation, in meV per formula unit", "methods_and_checks": ["DFT, from structures that the learned potential PET-MAD proposed. Each semilocal functional has its own relaxations, and any other method is a single point on those of r²SCAN+rVV10. A film is a bulk cell, strained from its own composition's stress-free polar phase. This phase takes its lowest orientation on that plane in r²SCAN+rVV10, while the polar one that it's set against isn't turned. The other methods mostly keep that orientation, which needn't be their lowest. The nearest checks against measurements follow, for r²SCAN+rVV10. The tetragonal phase's energy over the monoclinic's at 0 K, against the heats of that change in hot HfO2 and ZrO2: 28% too high on 2 values (mark 30%); the change is 98% off. This missed our marks. Whether the dopants with which one lab found a high remanent polarisation (Y, La, Sr, Ba, Nd, Sm and Er) favour polar over monoclinic HfO2, at 6.25%, more than those with a low one (Al, Ga, In, Mg, Co and Ni): 42 of 42 pairs go the right way. This met our marks. The order within either group wasn't tested. Which way HfO2's phases move with more Y, Sr, Ba, Mg or Ce, against experiment: 5 of 6 go the right way. This met our marks. The wrong one is Mg's."], "members": [{"member": "Hf0.5Zr0.5O2", "r²SCAN+rVV10": 0.0, "r²SCAN": 0.0, "PBEsol": 0.0, "LDA": 0.0, "HSE06": 0.0}, {"member": "HfO2", "r²SCAN+rVV10": 0.0, "r²SCAN": 0.0, "PBEsol": 0.0, "LDA": 0.0, "HSE06": 0.0}, {"member": "ZrO2", "r²SCAN+rVV10": 0.0, "r²SCAN": 0.0, "PBEsol": 0.0, "LDA": 0.0, "HSE06": 0.0}], "agreement": {"margin": 2.0, "all methods": {"on_each_member's_sign": {"agree": 0, "disagree": 0, "too_close_to_tell": 3}, "on_each_pair's_order": {"agree": 0, "disagree": 0, "too_close_to_tell": 3}}, "r²SCAN against r²SCAN+rVV10": {"on_each_member's_sign": {"agree": 0, "disagree": 0, "too_close_to_tell": 3}, "on_each_pair's_order": {"agree": 0, "disagree": 0, "too_close_to_tell": 3}, "mean_difference": 0.0, "mean_absolute_difference_as_percent_of_the_mean_size": null, "mean_absolute_difference_in_changes_between_members_as_percent_of_their_mean_size": null}, "PBEsol against r²SCAN+rVV10": {"on_each_member's_sign": {"agree": 0, "disagree": 0, "too_close_to_tell": 3}, "on_each_pair's_order": {"agree": 0, "disagree": 0, "too_close_to_tell": 3}, "mean_difference": 0.0, "mean_absolute_difference_as_percent_of_the_mean_size": null, "mean_absolute_difference_in_changes_between_members_as_percent_of_their_mean_size": null}, "LDA against r²SCAN+rVV10": {"on_each_member's_sign": {"agree": 0, "disagree": 0, "too_close_to_tell": 3}, "on_each_pair's_order": {"agree": 0, "disagree": 0, "too_close_to_tell": 3}, "mean_difference": 0.0, "mean_absolute_difference_as_percent_of_the_mean_size": null, "mean_absolute_difference_in_changes_between_members_as_percent_of_their_mean_size": null}, "HSE06 against r²SCAN+rVV10": {"on_each_member's_sign": {"agree": 0, "disagree": 0, "too_close_to_tell": 3}, "on_each_pair's_order": {"agree": 0, "disagree": 0, "too_close_to_tell": 3}, "mean_difference": 0.0, "mean_absolute_difference_as_percent_of_the_mean_size": null, "mean_absolute_difference_in_changes_between_members_as_percent_of_their_mean_size": null}}}, {"quantity": "the polar phase's gap, in eV", "methods_and_checks": ["DFT, from structures that the learned potential PET-MAD proposed. Each semilocal functional has its own relaxations, and any other method is a single point on those of r²SCAN+rVV10. A film is a bulk cell, strained from its own composition's stress-free polar phase. The gap counts a defect's level. The nearest checks against measurements follow. The HSE06 gap, against a film of Hf0.5Zr0.5O2: 6% too high on 1 value (mark 10%). This met our marks."], "members": [{"member": "Hf0.5Zr0.5O2", "r²SCAN+rVV10": 3.88, "r²SCAN": 3.95, "PBEsol": 3.49, "LDA": 3.45, "HSE06": 5.03}, {"member": "HfO2", "r²SCAN+rVV10": 3.89, "r²SCAN": 3.99, "PBEsol": 3.52, "LDA": 3.46, "HSE06": 5.06}, {"member": "ZrO2", "r²SCAN+rVV10": 3.79, "r²SCAN": 3.86, "PBEsol": 3.4, "LDA": 3.37, "HSE06": 4.92}], "agreement": {"margin": 0.03, "all methods": {"on_each_member's_sign": {"agree": 3, "disagree": 0}, "on_each_pair's_order": {"agree": 2, "disagree": 0, "too_close_to_tell": 1}}, "r²SCAN against r²SCAN+rVV10": {"on_each_member's_sign": {"agree": 3, "disagree": 0}, "on_each_pair's_order": {"agree": 2, "disagree": 0, "too_close_to_tell": 1}, "mean_difference": 0.08, "mean_absolute_difference_as_percent_of_the_mean_size": 2.1, "mean_absolute_difference_in_changes_between_members_as_percent_of_their_mean_size": 30.0}, "PBEsol against r²SCAN+rVV10": {"on_each_member's_sign": {"agree": 3, "disagree": 0}, "on_each_pair's_order": {"agree": 2, "disagree": 0, "too_close_to_tell": 1}, "mean_difference": -0.383, "mean_absolute_difference_as_percent_of_the_mean_size": 9.9, "mean_absolute_difference_in_changes_between_members_as_percent_of_their_mean_size": 20.0}, "LDA against r²SCAN+rVV10": {"on_each_member's_sign": {"agree": 3, "disagree": 0}, "on_each_pair's_order": {"agree": 2, "disagree": 0, "too_close_to_tell": 1}, "mean_difference": -0.427, "mean_absolute_difference_as_percent_of_the_mean_size": 11.1, "mean_absolute_difference_in_changes_between_members_as_percent_of_their_mean_size": 10.0}, "HSE06 against r²SCAN+rVV10": {"on_each_member's_sign": {"agree": 3, "disagree": 0}, "on_each_pair's_order": {"agree": 2, "disagree": 0, "too_close_to_tell": 1}, "mean_difference": 1.15, "mean_absolute_difference_as_percent_of_the_mean_size": 29.8, "mean_absolute_difference_in_changes_between_members_as_percent_of_their_mean_size": 40.0}}}, {"quantity": "the barrier to uniform reversal by the tetragonal structure, in meV per formula unit", "methods_and_checks": ["DFT, from structures that the learned potential PET-MAD proposed. Each semilocal functional has its own relaxations, and any other method is a single point on those of r²SCAN+rVV10. A film is a bulk cell, strained from its own composition's stress-free polar phase. A barrier is its top over the starting state, so it leaves out the larger climb from any lower structure on the way. Barriers have no measured values. The nearest checks against measurements follow, for r²SCAN+rVV10. The steepest slope of a uniform reversal's energy against its polarisation, on the route where it's least, against the coercive fields along c of (111) HfO2 films with Ce, Y or Zr: 7.7 times as large on 5 values (mark 50%). This missed our marks. Films switch by nuclei and moving walls."], "members": [{"member": "Hf0.5Zr0.5O2", "r²SCAN+rVV10": 48.9, "r²SCAN": 50.5, "PBEsol": 47.3, "LDA": 44.4, "HSE06": 47.3}, {"member": "HfO2", "r²SCAN+rVV10": 70.4, "r²SCAN": 70.8, "PBEsol": 66.4, "LDA": 64.4, "HSE06": 66.5}, {"member": "ZrO2", "r²SCAN+rVV10": 31.9, "r²SCAN": 32.2, "PBEsol": 32.1, "LDA": 28.2, "HSE06": 32.1}], "agreement": {"margin": 2.0, "all methods": {"on_each_member's_sign": {"agree": 3, "disagree": 0}, "on_each_pair's_order": {"agree": 3, "disagree": 0}}, "r²SCAN against r²SCAN+rVV10": {"on_each_member's_sign": {"agree": 3, "disagree": 0}, "on_each_pair's_order": {"agree": 3, "disagree": 0}, "mean_difference": 0.767, "mean_absolute_difference_as_percent_of_the_mean_size": 1.5, "mean_absolute_difference_in_changes_between_members_as_percent_of_their_mean_size": 3.4}, "PBEsol against r²SCAN+rVV10": {"on_each_member's_sign": {"agree": 3, "disagree": 0}, "on_each_pair's_order": {"agree": 3, "disagree": 0}, "mean_difference": -1.8, "mean_absolute_difference_as_percent_of_the_mean_size": 3.8, "mean_absolute_difference_in_changes_between_members_as_percent_of_their_mean_size": 10.9}, "LDA against r²SCAN+rVV10": {"on_each_member's_sign": {"agree": 3, "disagree": 0}, "on_each_pair's_order": {"agree": 3, "disagree": 0}, "mean_difference": -4.73, "mean_absolute_difference_as_percent_of_the_mean_size": 9.4, "mean_absolute_difference_in_changes_between_members_as_percent_of_their_mean_size": 6.0}, "HSE06 against r²SCAN+rVV10": {"on_each_member's_sign": {"agree": 3, "disagree": 0}, "on_each_pair's_order": {"agree": 3, "disagree": 0}, "mean_difference": -1.77, "mean_absolute_difference_as_percent_of_the_mean_size": 3.8, "mean_absolute_difference_in_changes_between_members_as_percent_of_their_mean_size": 10.6}}}, {"quantity": "the barrier to uniform reversal across the cation planes, in meV per formula unit", "methods_and_checks": ["DFT, from structures that the learned potential PET-MAD proposed. Each semilocal functional has its own relaxations, and any other method is a single point on those of r²SCAN+rVV10. A film is a bulk cell, strained from its own composition's stress-free polar phase. A barrier is its top over the starting state, so it leaves out the larger climb from any lower structure on the way. Barriers have no measured values. The nearest checks against measurements follow, for r²SCAN+rVV10. The steepest slope of a uniform reversal's energy against its polarisation, on the route where it's least, against the coercive fields along c of (111) HfO2 films with Ce, Y or Zr: 7.7 times as large on 5 values (mark 50%). This missed our marks. Films switch by nuclei and moving walls."], "members": [{"member": "Hf0.5Zr0.5O2", "r²SCAN+rVV10": 151.7, "r²SCAN": 162.4, "PBEsol": 152.5, "LDA": 150.2, "HSE06": 179.6}, {"member": "HfO2", "r²SCAN+rVV10": 168.4, "r²SCAN": 179.5, "PBEsol": 167.8, "LDA": 164.8, "HSE06": 194.9}, {"member": "ZrO2", "r²SCAN+rVV10": 134.9, "r²SCAN": 145.8, "PBEsol": 137.5, "LDA": 135.8, "HSE06": 165.2}], "agreement": {"margin": 2.0, "all methods": {"on_each_member's_sign": {"agree": 3, "disagree": 0}, "on_each_pair's_order": {"agree": 3, "disagree": 0}}, "r²SCAN against r²SCAN+rVV10": {"on_each_member's_sign": {"agree": 3, "disagree": 0}, "on_each_pair's_order": {"agree": 3, "disagree": 0}, "mean_difference": 10.9, "mean_absolute_difference_as_percent_of_the_mean_size": 7.2, "mean_absolute_difference_in_changes_between_members_as_percent_of_their_mean_size": 1.2}, "PBEsol against r²SCAN+rVV10": {"on_each_member's_sign": {"agree": 3, "disagree": 0}, "on_each_pair's_order": {"agree": 3, "disagree": 0}, "mean_difference": 0.933, "mean_absolute_difference_as_percent_of_the_mean_size": 0.9, "mean_absolute_difference_in_changes_between_members_as_percent_of_their_mean_size": 9.6}, "LDA against r²SCAN+rVV10": {"on_each_member's_sign": {"agree": 3, "disagree": 0}, "on_each_pair's_order": {"agree": 3, "disagree": 0}, "mean_difference": -1.4, "mean_absolute_difference_as_percent_of_the_mean_size": 1.3, "mean_absolute_difference_in_changes_between_members_as_percent_of_their_mean_size": 13.4}, "HSE06 against r²SCAN+rVV10": {"on_each_member's_sign": {"agree": 3, "disagree": 0}, "on_each_pair's_order": {"agree": 3, "disagree": 0}, "mean_difference": 28.2, "mean_absolute_difference_as_percent_of_the_mean_size": 18.6, "mean_absolute_difference_in_changes_between_members_as_percent_of_their_mean_size": 11.3}}}, {"quantity": "the barrier on the lowest free path found, in meV per formula unit", "methods_and_checks": ["DFT, from structures that the learned potential PET-MAD proposed. Each semilocal functional has its own relaxations, and any other method is a single point on those of r²SCAN+rVV10. A film is a bulk cell, strained from its own composition's stress-free polar phase. A barrier is its top over the starting state, so it leaves out the larger climb from any lower structure on the way. On a free path the rows of atoms needn't reverse in step, so its barrier depends on the cell's size. The main method is r²SCAN+rVV10. The other methods have only the saddle that is highest in the main one. Barriers have no measured values. The nearest checks against measurements follow, for r²SCAN+rVV10. The steepest slope of a uniform reversal's energy against its polarisation, on the route where it's least, against the coercive fields along c of (111) HfO2 films with Ce, Y or Zr: 7.7 times as large on 5 values (mark 50%). This missed our marks. Films switch by nuclei and moving walls."], "members": [{"member": "Hf0.5Zr0.5O2", "note": "Its own record lists a doubt. In PET-MAD the free path passes through a structure 46 meV per formula unit below both polar states. The barrier that is given counts from the start, and the climb out of that structure is larger.", "r²SCAN+rVV10": 32.9, "r²SCAN": 32.5, "PBEsol": 29.9, "LDA": 32.6, "HSE06": 34.3}, {"member": "HfO2", "note": "Its own record lists a doubt. In PET-MAD the free path passes through a structure 52 meV per formula unit below both polar states. The barrier that is given counts from the start, and the climb out of that structure is larger.", "r²SCAN+rVV10": 33.2, "r²SCAN": 32.6, "PBEsol": 30.2, "LDA": 32.7, "HSE06": 34.4}, {"member": "ZrO2", "note": "Its own record lists a doubt. In PET-MAD the free path passes through a structure 39 meV per formula unit below both polar states. The barrier that is given counts from the start, and the climb out of that structure is larger.", "r²SCAN+rVV10": 30.1, "r²SCAN": 30.3, "PBEsol": 27.6, "LDA": 30.3, "HSE06": 32.5}], "agreement": {"margin": 2.0, "all methods": {"on_each_member's_sign": {"agree": 3, "disagree": 0}, "on_each_pair's_order": {"agree": 0, "disagree": 0, "too_close_to_tell": 3}}, "r²SCAN against r²SCAN+rVV10": {"on_each_member's_sign": {"agree": 3, "disagree": 0}, "on_each_pair's_order": {"agree": 2, "disagree": 0, "too_close_to_tell": 1}, "mean_difference": -0.267, "mean_absolute_difference_as_percent_of_the_mean_size": 1.2, "mean_absolute_difference_in_changes_between_members_as_percent_of_their_mean_size": 25.8}, "PBEsol against r²SCAN+rVV10": {"on_each_member's_sign": {"agree": 3, "disagree": 0}, "on_each_pair's_order": {"agree": 2, "disagree": 0, "too_close_to_tell": 1}, "mean_difference": -2.83, "mean_absolute_difference_as_percent_of_the_mean_size": 8.8, "mean_absolute_difference_in_changes_between_members_as_percent_of_their_mean_size": 16.1}, "LDA against r²SCAN+rVV10": {"on_each_member's_sign": {"agree": 3, "disagree": 0}, "on_each_pair's_order": {"agree": 2, "disagree": 0, "too_close_to_tell": 1}, "mean_difference": -0.2, "mean_absolute_difference_as_percent_of_the_mean_size": 1.0, "mean_absolute_difference_in_changes_between_members_as_percent_of_their_mean_size": 22.6}, "HSE06 against r²SCAN+rVV10": {"on_each_member's_sign": {"agree": 3, "disagree": 0}, "on_each_pair's_order": {"agree": 0, "disagree": 0, "too_close_to_tell": 3}, "mean_difference": 1.67, "mean_absolute_difference_as_percent_of_the_mean_size": 5.2, "mean_absolute_difference_in_changes_between_members_as_percent_of_their_mean_size": 38.7}}}, {"quantity": "the polarisation that reverses by the tetragonal structure, in μC/cm²", "methods_and_checks": ["DFT, from structures that the learned potential PET-MAD proposed. Each semilocal functional has its own relaxations, and any other method is a single point on those of r²SCAN+rVV10. A film is a bulk cell, strained from its own composition's stress-free polar phase. The nearest checks against measurements follow, for r²SCAN+rVV10. The polarisation by the tetragonal route, against spontaneous ones inferred from Y-doped HfO2 films: 12% off on 3 values (mark 20%). This met our marks. That polarisation, against √3 times the remanent one of (111) HfO2 films with Ce, Y or Zr: 2.1 times as large on 5 values (mark 20%); the changes are 46% off; 2 of 2 go the right way. This missed our marks. A remanent value counts only the part of a film that is polar and switches."], "members": [{"member": "Hf0.5Zr0.5O2", "r²SCAN+rVV10": 50.1, "r²SCAN": 48.4, "PBEsol": 50.7, "LDA": 52.6}, {"member": "HfO2", "r²SCAN+rVV10": 50.3, "r²SCAN": 48.7, "PBEsol": 50.8, "LDA": 53.0}, {"member": "ZrO2", "r²SCAN+rVV10": 49.6, "r²SCAN": 47.8, "PBEsol": 50.3, "LDA": 52.0}], "agreement": {"margin": 0.3, "all methods": {"on_each_member's_sign": {"agree": 3, "disagree": 0}, "on_each_pair's_order": {"agree": 2, "disagree": 0, "too_close_to_tell": 1}}, "r²SCAN against r²SCAN+rVV10": {"on_each_member's_sign": {"agree": 3, "disagree": 0}, "on_each_pair's_order": {"agree": 2, "disagree": 0, "too_close_to_tell": 1}, "mean_difference": -1.7, "mean_absolute_difference_as_percent_of_the_mean_size": 3.4, "mean_absolute_difference_in_changes_between_members_as_percent_of_their_mean_size": 28.6}, "PBEsol against r²SCAN+rVV10": {"on_each_member's_sign": {"agree": 3, "disagree": 0}, "on_each_pair's_order": {"agree": 2, "disagree": 0, "too_close_to_tell": 1}, "mean_difference": 0.6, "mean_absolute_difference_as_percent_of_the_mean_size": 1.2, "mean_absolute_difference_in_changes_between_members_as_percent_of_their_mean_size": 28.6}, "LDA against r²SCAN+rVV10": {"on_each_member's_sign": {"agree": 3, "disagree": 0}, "on_each_pair's_order": {"agree": 2, "disagree": 0, "too_close_to_tell": 1}, "mean_difference": 2.53, "mean_absolute_difference_as_percent_of_the_mean_size": 5.1, "mean_absolute_difference_in_changes_between_members_as_percent_of_their_mean_size": 42.9}}}, {"quantity": "the polarisation that reverses across the cation planes, in μC/cm²", "methods_and_checks": ["DFT, from structures that the learned potential PET-MAD proposed. Each semilocal functional has its own relaxations, and any other method is a single point on those of r²SCAN+rVV10. A film is a bulk cell, strained from its own composition's stress-free polar phase. The nearest checks against measurements follow, for r²SCAN+rVV10. The polarisation by the tetragonal route, against spontaneous ones inferred from Y-doped HfO2 films: 12% off on 3 values (mark 20%). This met our marks. That polarisation, against √3 times the remanent one of (111) HfO2 films with Ce, Y or Zr: 2.1 times as large on 5 values (mark 20%); the changes are 46% off; 2 of 2 go the right way. This missed our marks. A remanent value counts only the part of a film that is polar and switches."], "members": [{"member": "Hf0.5Zr0.5O2", "r²SCAN+rVV10": 66.9, "r²SCAN": 67.9, "PBEsol": 66.6, "LDA": 66.6}, {"member": "HfO2", "r²SCAN+rVV10": 67.5, "r²SCAN": 68.6, "PBEsol": 67.2, "LDA": 67.0}, {"member": "ZrO2", "r²SCAN+rVV10": 66.4, "r²SCAN": 67.6, "PBEsol": 66.2, "LDA": 66.4}], "agreement": {"margin": 0.3, "all methods": {"on_each_member's_sign": {"agree": 3, "disagree": 0}, "on_each_pair's_order": {"agree": 2, "disagree": 0, "too_close_to_tell": 1}}, "r²SCAN against r²SCAN+rVV10": {"on_each_member's_sign": {"agree": 3, "disagree": 0}, "on_each_pair's_order": {"agree": 2, "disagree": 0, "too_close_to_tell": 1}, "mean_difference": 1.1, "mean_absolute_difference_as_percent_of_the_mean_size": 1.6, "mean_absolute_difference_in_changes_between_members_as_percent_of_their_mean_size": 18.2}, "PBEsol against r²SCAN+rVV10": {"on_each_member's_sign": {"agree": 3, "disagree": 0}, "on_each_pair's_order": {"agree": 3, "disagree": 0}, "mean_difference": -0.267, "mean_absolute_difference_as_percent_of_the_mean_size": 0.4, "mean_absolute_difference_in_changes_between_members_as_percent_of_their_mean_size": 9.1}, "LDA against r²SCAN+rVV10": {"on_each_member's_sign": {"agree": 3, "disagree": 0}, "on_each_pair's_order": {"agree": 2, "disagree": 0, "too_close_to_tell": 1}, "mean_difference": -0.267, "mean_absolute_difference_as_percent_of_the_mean_size": 0.4, "mean_absolute_difference_in_changes_between_members_as_percent_of_their_mean_size": 45.5}}}]}